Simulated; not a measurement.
{"formula": "BiTeO4", "space_group": "C2", "property": "spin–orbit splittings at the band edges", "method": {"name": "r²SCAN with spin–orbit coupling", "program": "dft", "known_error": "In our tests on 11 semiconductors with no atom heavier than tellurium, r²SCAN's split-off energies were typically 5% under the measured ones (in Carrier and Wei, arXiv:cond-mat/0403409), while its gaps are usually too narrow, and its spin splittings have had only one test against measurement (Sakano et al., arXiv:1205.3005)."}, "notes": ["The bands, and so the gap, were made self-consistent with spin–orbit coupling, with no atom moved.", "Coordinates of k are in the reciprocal axes of the conventional cell.", "The remaining notes are on the crystal's structure and ground state.", "With spin–orbit coupling a gap in r²SCAN is usually too narrow, so it needn't be nearer the real one than the gap without."], "values": {"r²SCAN_gap_without_the_coupling_eV": 3.0, "r²SCAN_gap_with_the_coupling_eV": 2.82, "valence_top_at": "near k = (0.48, 0.49, −0.5)", "conduction_bottom_at": "zone-boundary point k = (1, 0, 0)", "valence_spin_splitting_meV": 6, "valence_spin_splitting_coefficient_α_eV_Å": 0.21, "conduction_spin_splitting_meV": 0, "conduction_spin_splitting_coefficient_α_eV_Å": 0.13}, "structure": {"cell": {"a": 12.788, "b": 5.608, "c": 10.306, "beta": 114.56}, "sites": [["Bi", "2a", 0, 0, 0], ["Bi", "2b", 0, 0.0673, 0.5], ["Bi", "4c", 0.2251, 0.5085, 0.0986], ["Te", "4c", -0.0006, 0.552, 0.2493], ["Te", "4c", 0.2328, 0.6301, 0.6354], ["O", "4c", 0.0685, 0.767, 0.4058], ["O", "4c", 0.0784, 0.331, 0.9065], ["O", "4c", 0.1003, 0.6675, 0.1662], ["O", "4c", 0.0989, 0.3019, 0.3584], ["O", "4c", 0.1033, 0.7924, 0.874], ["O", "4c", 0.111, 0.4527, 0.6699], ["O", "4c", 0.1833, 0.9416, 0.6541], ["O", "4c", 0.1849, 0.148, 0.1585]], "relaxed_in": "r²SCAN", "starting_structure": "a calculated one from the Alexandria database"}, "ground_state": {"method": "r²SCAN", "program": "dft", "energy_above_hull_meV_per_atom": 0, "magnetic_order": "none"}, "notes_on_the_results": {"notes": ["Without the coupling, neither edge is a threefold level that lies clear of the other bands, so no split-off energy is given.", "Spins at the valence edge: the band's two branches lie 5.7 meV apart. The edge lies 0.015 Å⁻¹ from the zone-boundary point k = (0.5, 0.5, −0.5), where time reversal makes them meet, and 1.3 meV higher than the band there. Near that point they part by 2αk, with a linear coefficient α of 0.21 eV Å roughly along [2 3 0] and next to nothing across it. The spins keep mostly to one axis, along [1 0 2]. Their component along it makes up 98% of their squared length, with each direction of k weighted by its splitting squared. Rashba's pattern makes up 59% of the spins' squared length, with the same weights.", "Spins at the conduction edge: the band's two branches lie within 1 meV of each other. Near the zone-boundary point k = (1, 0, 0) they part by 2αk, with a linear coefficient α of 0.13 eV Å roughly along [0 0 1], 0.08 along [0 1 0], and next to nothing at right angles to both. The spins mix Rashba's pattern with Dresselhaus's. Their component along any one axis makes up at most 76% of their squared length, with each direction of k weighted by its splitting squared. Rashba's pattern makes up 16% of the spins' squared length, with the same weights.", "The remaining notes are on the crystal's structure and ground state.", "Without spin–orbit coupling, a wide gap in r²SCAN of an oxide of Bi is typically within about 10% of the measured edge of absorption."]}, "run_times": {"this_property": ["r²SCAN+SOC single point with band energies (24 atoms, 30 k-points, with a search for the band edges over many further k-points): 96 s on 16 vCPUs (AMD EPYC)."]}}